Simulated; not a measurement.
{"formula": "Sc8CTe4S3", "space_group": "R-3m", "property": "orbital make-up of the electronic states", "method": {"name": "r²SCAN, with Löwdin's projections of the states", "program": "our DFT code", "known_error": "In our tests on 61 crystals, our DFT code and VASP agreed within 0.05 eV on a centre and 1 point on a share nine times in ten, but another choice of orbitals often changes a share by 10 to 60% of itself, and typically moves a centre by 0.1 eV, or by 0.3 for an early metal's d and 0.7 for a metal's p."}, "notes": ["Our DFT code projects the states on free atoms' orbitals, made orthogonal by Löwdin's method, and our own script averages over energy, so counts and shares are approximate.", "A shell's centre is the mean energy of the middle 80% of its filled states, over all its element's atoms, and its marks are the means around their 10% and 90% points. Its count includes its share of the bonds, so a formally empty shell has one too.", "Energies are from the Fermi level, and states are counted down to −17 eV. A shell may have gaps between its marks, so its centre is a mean and needn't be a level. Weight in a distant band can pull a mark far out, and the centre too.", "Densities of states are of both spins, and are converged to about 5%, except beside narrow peaks and in dips. Those at the Fermi level are averaged over about 0.1 eV, so beside a steep edge they take in its tail.", "The rest of the states lies in shells that aren't named, such as most elements' outer s, or in no orbital, as between the atoms. Most metals' empty p shells aren't projected on, so their neighbours' counts and shares take in part of that weight.", "The d shell of Sc is wide enough to take in part of the neighbours' states, so its weight in the filled states and at the Fermi level can be too high.", "These states are calculated without spin–orbit coupling, which would split Te 5p."], "values": {"filled_shells": {"Sc 3d": {"electrons_per_atom": 1.9, "centre_eV": -2.97, "lower_mark_eV": null, "upper_mark_eV": -0.3}, "C 2p": {"electrons_per_atom": 3.5, "centre_eV": -2.9, "lower_mark_eV": -3.8, "upper_mark_eV": -2.5}, "Te 5s": {"electrons_per_atom": 1.7, "centre_eV": -12.23, "lower_mark_eV": -13.0, "upper_mark_eV": -10.7}, "Te 5p": {"electrons_per_atom": 4.7, "centre_eV": -3.81, "lower_mark_eV": -5.8, "upper_mark_eV": -1.9}, "S 3p": {"electrons_per_atom": 4.8, "centre_eV": -5.56, "lower_mark_eV": -6.5, "upper_mark_eV": -4.1}}, "states_at_the_fermi_level_per_eV_per_atom": 0.37, "mean_states_per_eV_per_atom_in_ranges_from_the_fermi_level": {"−1.5 to 0 eV": 0.29, "−0.3 to 0 eV": 0.4, "0 to 0.3 eV": 0.35, "0 to 1.5 eV": 0.75}, "shares_at_the_fermi_level_percent": {"Sc 3d": 87, "Te 5p": 5, "S 3p": 2, "C 2p": 1, "the rest": 6}, "states_at_the_fermi_level_per_eV_per_atom_of_its_element": {"Sc 3d": 0.64, "C 2p": 0.038, "Te 5s": 0.003, "Te 5p": 0.067, "S 3p": 0.033}}, "structure": {"cell": {"a": 7.621, "c": 19.697}, "sites": [["Sc", "6c", 0, 0, 0.2663], ["Sc", "18h", 0.1507, 0.8493, 0.0637], ["C", "3a", 0, 0, 0], ["Te", "3b", 0, 0, 0.5], ["Te", "9d", 0.5, 0, 0.5], ["S", "9e", 0.5, 0, 0]], "relaxed_in": "r²SCAN", "starting_structure": "a calculated one from the Alexandria database"}, "ground_state": {"method": "r²SCAN", "program": "our DFT code", "energy_above_hull_meV_per_atom": 50, "magnetic_order": "none"}, "notes_on_the_results": {"notes": ["Part of Sc 3d lies far down, among the s bands, which pull its lower mark down to −8.3 eV, so that isn't given as a value.", "Within 1.5 eV of the Fermi level the density of states, per eV and atom and averaged over about 0.1 eV, is highest (1.41) at the upper end of that range. Within 1.5 eV of the Fermi level it is lowest (0.14) at −1.15 eV."]}, "run_times": {"this_property": ["Our DFT code, r²SCAN single point with density of states (16 atoms, 6×6×6 k-mesh, 11×11×11 k-mesh for the density of states): 44 s on 16 vCPUs (AMD EPYC)."]}}